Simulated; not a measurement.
{"reaction": "MoOF4 → MoF4 + O", "what": "Loss of O from tetrafluorooxomolybdenum as an atom, in the gas", "about": "Each species is calculated as one uncharged molecule in vacuum, in its lowest form found, whatever its form in a real solid, liquid or vapour. Molecules are chosen to fill series, and some have never been made.", "series": ["Loss of O from Mo(O)Z4 as an atom, in the gas"], "method": {"program": "The DFT code, in Gaussian basis sets, with all electrons and scalar relativity (X2C).", "structures": "Shapes, conformers and spins were searched with the learned potential OrbMol-v2. The lowest few of each spin were then relaxed in PBE0-D3(BJ), which also gave the harmonic vibrations. That used x2c-TZVPPall on C and H, and the energies' basis on other atoms.", "energies": "Single points on those structures, each with a search for lower electronic states, in x2c-TZVPPall (quadruple zeta from K on) with added diffuse functions, and with no counterpoise correction. Open shells are unrestricted, and so is a singlet where that lowers it. Each species has the spin that is lowest in ωB97M-V, which is the main method. ωB97M(2) is a double hybrid. Its second-order term can fail badly for a partly filled d shell, above all in the first row.", "CCSD(T)": "On restricted Hartree–Fock orbitals, in x2c-TZVPPall, plus MP2's change on going to x2c-QZVPPall with added diffuse functions. Hf to Hg instead have cc-pwCVTZ-PP and cc-pwCVQZ-PP, with core potentials. The valence is correlated, with any shells just under it, and the rest is frozen. It isn't extrapolated to a complete basis.", "thermal_terms": "An ideal gas at 1 bar, of rigid rotors with PBE0-D3(BJ)'s unscaled harmonic vibrations. The entropy of modes under about 100 cm⁻¹ is damped by Grimme's formula. Only one conformer counts, so entropies and free energies of floppy molecules are rough. All the methods share these terms, and the spin–orbit shift.", "charges_and_bond_orders": "Intrinsic charges and spin populations come from the DFT code's own form of intrinsic atomic orbitals, and bond orders are Wiberg–Mayer indices in similar orbitals.", "spin_orbit_coupling": "Its shift is that of self-consistent two-component PBE0, in a triple-zeta basis with spin–orbit core potentials on heavy atoms. A light degenerate radical has its first-order lowering instead, and a free F, Cl or Br atom has its hydride's shift plus that lowering (an atom's from the DFT code's built-in PBE atom)."}, "check_against_measurements": "This reaction counts as unchecked, as the check had too few cases like it. On 30 measured transition metals' bond enthalpies (nearly all to F, Cl or methyl, and none of them to Zr or Hf), ωB97M-V is off by a mean of 18 kJ/mol (4.8%), and passes the marks that were set beforehand.", "check_of_the_search": "Of 139 random reactions that were searched again, with 2.5 times the effort and other random starts, 0 of 263 species and 2 of 32 saddles came out over 4 kJ/mol lower. The largest fall in a barrier was 41 kJ/mol (13%). The reaction enthalpies moved by a mean of 0.1 kJ/mol (0.04%). That leaves out 1 whose repeat hadn't ended.", "doubts": ["Some of these results are doubtful; see the notes after them."], "products_less_reactants": {"enthalpy_at_298_K_kJ_per_mol": {"ωB97M-V": 547.1, "PBE0-D3(BJ)": 552.5, "r²SCAN-D4": 617.7, "ωB97M(2)": 595.4, "CCSD(T)": 575.0}, "agreement": "The 5 values agree on its sign. They span 71 kJ/mol, or 13% of ωB97M-V's.", "its_parts_kJ_per_mol": {"ωB97M-V electronic energy": 555.7, "spin–orbit shift": -1.4, "PBE0-D3(BJ) zero-point energy": -14.2, "heating to 298 K": 7.0}, "PBE0-D3(BJ)_entropy_at_298_K_J_per_mol_K": 169, "ωB97M-V_Gibbs_energy_at_1_bar_kJ_per_mol": {"298 K": 497, "500 K": 463, "700 K": 431}, "D3(BJ)_dispersion's_part_of_PBE0's_value_kJ_per_mol": 3.3}, "the_broken_bond_in_PBE0-D3(BJ)": {"ligand": "O", "distances_Å": {"Mo–O": 1.636}, "bond_order": 2.0, "relaxed_force_constant_N_per_m": 984, "ligand's_intrinsic_charge_e": -0.4, "ligand's_Bader_charge_e": -0.69, "electronic_energy_to_part_the_unrelaxed_fragments_kJ_per_mol": 702, "their_relaxation_afterwards_kJ_per_mol": {"the rest": -141, "the ligand": 0}}, "ceilings_on_the_rate": {"method": "A rough ceiling, as no path was searched: the equilibrium constant, times the rate at which the two products would rejoin if every collision of hard spheres 5 Å across did so, and at most kT/h. A barrier to rejoining, a change of spin or the need to line up makes the real rate lower, perhaps by powers of ten. It's the forward rate alone, in the high-pressure limit, so a small molecule at a reactor's pressure can be far slower, and a surface far faster. The rates aren't checked against measurements, and an error of 10 kJ/mol changes one 8-fold at 300 °C. The methods share their entropies, whose error can be tenfold too, and isn't in the spread.", "200 °C": {"log10_of_the_rate_per_s": {"ωB97M-V": -41.7, "PBE0-D3(BJ)": -42.2, "r²SCAN-D4": -49.4, "ωB97M(2)": -47.0, "CCSD(T)": -44.7}, "spread_across_methods_in_powers_of_ten": 7.8, "in_ωB97M-V": {"set_by": "the products' parting", "ΔH_kJ_per_mol": 548, "log10_of_the_prefactor_of_exp(−ΔH/RT)_per_s": 18.9}}, "300 °C": {"log10_of_the_rate_per_s": {"ωB97M-V": -31.2, "PBE0-D3(BJ)": -31.7, "r²SCAN-D4": -37.6, "ωB97M(2)": -35.6, "CCSD(T)": -33.7}, "spread_across_methods_in_powers_of_ten": 6.4, "in_ωB97M-V": {"set_by": "the products' parting", "ΔH_kJ_per_mol": 549, "log10_of_the_prefactor_of_exp(−ΔH/RT)_per_s": 18.8}}, "400 °C": {"log10_of_the_rate_per_s": {"ωB97M-V": -23.8, "PBE0-D3(BJ)": -24.2, "r²SCAN-D4": -29.3, "ωB97M(2)": -27.6, "CCSD(T)": -26.0}, "spread_across_methods_in_powers_of_ten": 5.5, "in_ωB97M-V": {"set_by": "the products' parting", "ΔH_kJ_per_mol": 549, "log10_of_the_prefactor_of_exp(−ΔH/RT)_per_s": 18.8}}}, "species": [{"species": "MoOF4", "name": "tetrafluorooxomolybdenum", "formula": "F4MoO", "spin": "singlet", "starts_relaxed": {"by the learned potential": 16, "by DFT, until clearly higher": 3}, "in_PBE0-D3(BJ)": {"bonds_to_the_centre": [{"ligand": "O", "count": 1, "distances_Å": {"Mo–O": 1.636}, "bond_order": 2.0, "relaxed_force_constant_N_per_m": 984, "ligand's_intrinsic_charge_e": -0.4}, {"ligand": "F", "count": 4, "distances_Å": {"Mo–F": 1.833}, "bond_order": 0.76, "relaxed_force_constant_N_per_m": 451, "ligand's_intrinsic_charge_e": -0.44}], "angles_degrees": {"F–Mo–F": [86, 149], "F–Mo–O": [105, 106]}, "centre's_charge_e": {"intrinsic": 2.17, "Bader": 3.05}, "dipole_moment_D": 0.14, "highest_filled_level_eV": -11.95, "orbital_gap_eV": 6.98, "zero_point_energy_kJ_per_mol": 34.2, "entropy_at_298_K_J_per_mol_K": 335, "strongest_harmonic_infrared_bands_[cm⁻¹,km/mol]": [[241, 36], [265, 11], [305, 16], [730, 618], [1117, 136]], "atoms_Å": "Mo 0.000 0.000 0.000; O 0.064 -0.917 -1.353; F -1.021 -0.949 1.190; F 1.433 -0.521 1.017; F 0.984 1.500 -0.378; F -1.471 1.074 -0.206"}}, {"species": "MoF4", "name": "molybdenum tetrafluoride", "formula": "F4Mo", "spin": "triplet", "⟨S²⟩_in_ωB97M-V": 2.005, "spins_tried": ["singlet", "triplet"], "electronic_energies_of_other_low_spins_over_this_one_kJ_per_mol": {"broken-symmetry singlet (a mixture of spins, with ⟨S²⟩ = 0.99 in ωB97M-V)": {"ωB97M-V": 34.7, "PBE0-D3(BJ)": 40.0, "r²SCAN-D4": 45.6, "ωB97M(2)": 36.7}}, "starts_relaxed": {"by the learned potential": 34, "by DFT, until clearly higher": 10}, "in_PBE0-D3(BJ)": {"bonds_to_the_centre": [{"ligand": "F", "count": 4, "distances_Å": {"Mo–F": 1.848}, "bond_order": 0.82, "relaxed_force_constant_N_per_m": 440, "ligand's_intrinsic_charge_e": -0.48}], "angles_degrees": {"F–Mo–F": [109, 110]}, "centre's_charge_e": {"intrinsic": 1.93, "Bader": 2.48}, "centre's_intrinsic_spin_population": 1.72, "dipole_moment_D": 0.02, "highest_filled_level_eV": -7.46, "orbital_gap_eV": 4.89, "zero_point_energy_kJ_per_mol": 19.9, "entropy_at_298_K_J_per_mol_K": 343, "strongest_harmonic_infrared_bands_[cm⁻¹,km/mol]": [[101, 99], [685, 581]], "atoms_Å": "Mo 0.000 0.000 0.000; F 0.340 -1.694 -0.655; F -1.807 0.170 0.346; F 0.509 1.256 -1.256; F 0.954 0.265 1.561"}}, {"species": "O", "name": "oxygen atom", "formula": "O", "smiles": "[O]", "spin": "triplet", "⟨S²⟩_in_ωB97M-V": 2.004}], "notes_on_the_results": {"doubts": ["ωB97M-V's reaction energy is 28 kJ/mol below CCSD(T)'s 584 (both electronic), so the main value is unsure."]}, "run_times": ["search over shapes, conformers and spins, with the learned potential OrbMol-v2, 2 runs (5 to 6 atoms): 14 to 19 s each on 4 vCPUs (AMD EPYC).", "PBE0-D3(BJ) relaxations and vibrations, in the DFT code, 3 runs (1 to 6 atoms): 5 to 984 s each on 4 vCPUs (AMD EPYC, Intel Xeon).", "single points in four functionals, with PBE0's charges and bond orders, in the DFT code, 4 runs (1 to 6 atoms): 4 to 88 s each on 4 vCPUs (AMD EPYC).", "PBE0 single points without and with spin–orbit coupling, in the DFT code, 3 runs (1 to 6 atoms): 5 to 48 s each on 4 vCPUs (AMD EPYC).", "CCSD(T) in a triple-zeta basis, and MP2 in a quadruple-zeta one, in the DFT code, 2 runs (5 to 6 atoms): 38 to 154 s each on 8 vCPUs (AMD EPYC).", "CCSD(T) in a triple-zeta basis, and MP2 in a quadruple-zeta one, in the DFT code (1 atoms): 4 s on 4 vCPUs (AMD EPYC).", "PBE0-D3(BJ) single points of the two unrelaxed fragments, in the DFT code (5 atoms): 11 s on 4 vCPUs (AMD EPYC)."]}